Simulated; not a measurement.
{"formula": "Zr3O3N2", "space_group": "Cm", "property": "phonon spectrum", "method": {"name": "harmonic phonons by finite displacements in r²SCAN", "program": "The DFT code for the forces and phonopy 4.13 for the interpolation, with our own scripts for the force constants and sums", "known_error": "In our tests of r²SCAN on insulators without moments, the highest optical frequency at Γ, without any longitudinal shift, was typically 1.3% from the measured one (91 crystals) and the entropy at 298 K 1.2% (62), with nine in ten within about 6 and 4%, but one soft polar mode was 30% too low."}, "notes": ["The force constants are from frozen waves at 6 distinct wavevectors, on a superlattice that is at least 8 Å across.", "The LO–TO splitting is from Born charges and ε∞ found by perturbation theory with r²SCAN.", "The optical frequencies at Γ are without the shift of the longitudinal modes.", "The sums over the modes are given whether or not the crystal survives to each temperature, and leave out anharmonicity and thermal expansion.", "An instability between the calculated wavevectors could be missed, as could a weak one to a uniform strain.", "The Debye temperature is that of a Debye spectrum with the same mean frequency, and can lie far from the usual one, which rests on the sound waves.", "The dispersion's lines are in the reciprocal axes of the conventional cell, and run from Γ up to the wave that doubles the primitive cell. A point with * is interpolated, which is least sure for the lowest branches, and can make a real mode imaginary. At ζ = 0 the longitudinal modes have their shift for that direction. On a superlattice under 10 Å across, a low mode with * can be off by half or more, as one was in our test of HfVGe. Here the interpolation may well make the lowest modes too soft.", "Wavevectors q are in the reciprocal axes of the conventional cell.", "The remaining notes are on the crystal's structure and ground state.", "The gap in r²SCAN is typically 20 to 30% too narrow, by our tests."], "caution": "Some of these results are doubtful; see the notes after them.", "values": {"has_imaginary_modes": false, "highest_frequency_cm-1": 849, "optical_frequencies_at_gamma_cm-1": [110, 113, 116, 132, 137, 159, 163, 170, 186, 189, 198, 209, 223, 226, 231, 261, 270, 284, 295, 299, 316, 329, 362, 380, 396, 409, 435, 445, 464, 473, 474, 501, 514, 515, 530, 534, 566, 579, 595, 641, 642, 671, 710, 720, 794], "highest_longitudinal_frequency_at_gamma_cm-1": 849, "frequencies_at_zone_boundary_cm-1": {"q = (1, 0, 0)": [55, 91, 121, 127, 127, 133, 137, 141, 144, 157, 163, 164, 188, 192, 196, 222, 239, 253, 257, 266, 274, 280, 311, 314, 321, 359, 394, 418, 431, 435, 441, 473, 474, 487, 505, 515, 515, 531, 572, 579, 595, 620, 641, 651, 669, 692, 759, 838], "q = (0, 0, 1/2)": [59, 63, 64, 67, 114, 116, 136, 147, 154, 164, 169, 173, 184, 190, 198, 206, 237, 257, 259, 268, 297, 300, 307, 330, 355, 369, 392, 425, 438, 442, 446, 458, 465, 500, 513, 514, 531, 545, 549, 560, 607, 629, 639, 670, 698, 714, 723, 807], "q = (1, 0, 1/2)": [82, 86, 101, 110, 132, 138, 138, 148, 153, 161, 165, 174, 174, 177, 208, 210, 236, 254, 258, 271, 272, 292, 303, 313, 339, 354, 380, 425, 432, 442, 442, 458, 473, 493, 498, 514, 544, 546, 549, 560, 607, 617, 639, 648, 677, 688, 763, 831], "q = (1/2, 1/2, 0)": [103, 115, 140, 145, 151, 154, 157, 166, 174, 178, 186, 216, 240, 245, 245, 265, 282, 292, 295, 310, 321, 323, 329, 332, 344, 352, 356, 379, 386, 410, 416, 431, 439, 448, 467, 490, 501, 547, 568, 581, 601, 622, 704, 733, 758, 772, 788, 798], "q = (1/2, 1/2, 1/2)": [118, 120, 126, 130, 153, 157, 166, 167, 173, 181, 204, 213, 226, 232, 249, 254, 282, 289, 300, 304, 323, 325, 338, 345, 352, 356, 360, 366, 384, 407, 418, 429, 440, 449, 468, 492, 499, 545, 567, 582, 601, 620, 705, 732, 759, 771, 788, 798]}, "dispersion_cm-1": {"(ζ, 0, 0)": {"ζ = 0": [0, 0, 0, 110, 113, 116, 132, 137, 159, 163, 170, 186, 189, 198, 209, 224, 226, 231, 261, 270, 285, 295, 300, 318, 329, 364, 394, 409, 422, 435, 457, 468, 474, 477, 514, 515, 530, 534, 565, 579, 595, 630, 641, 650, 683, 710, 754, 843], "ζ = 1/2*": [35, 57, 113, 118, 121, 130, 136, 136, 154, 154, 167, 167, 175, 192, 203, 225, 241, 245, 247, 269, 285, 290, 310, 313, 337, 346, 396, 410, 429, 435, 452, 471, 474, 474, 511, 515, 520, 535, 567, 579, 596, 626, 641, 654, 673, 700, 758, 841], "ζ = 1": [55, 91, 121, 127, 127, 133, 137, 141, 144, 157, 163, 164, 188, 192, 196, 222, 239, 253, 257, 266, 274, 280, 311, 314, 321, 359, 394, 418, 431, 435, 441, 473, 474, 487, 505, 515, 515, 531, 572, 579, 595, 620, 641, 651, 669, 692, 759, 838]}, "(0, ζ, 0)": {"ζ = 0": [0, 0, 0, 110, 113, 116, 132, 137, 159, 163, 170, 186, 189, 198, 209, 223, 226, 231, 265, 269, 284, 295, 299, 316, 329, 362, 380, 396, 409, 445, 463, 470, 473, 501, 513, 514, 530, 534, 566, 566, 595, 639, 642, 671, 709, 720, 774, 794], "ζ = 1/2*": [113, 119, 138, 142, 152, 154, 157, 162, 166, 177, 182, 215, 220, 247, 267, 276, 279, 290, 299, 302, 319, 323, 330, 338, 346, 350, 357, 384, 387, 410, 413, 430, 436, 448, 469, 491, 501, 546, 568, 580, 601, 622, 699, 730, 760, 771, 789, 799], "ζ = 1": [55, 91, 121, 127, 127, 133, 137, 141, 144, 157, 163, 164, 188, 192, 196, 222, 239, 253, 257, 266, 274, 280, 311, 314, 321, 359, 394, 418, 431, 435, 441, 473, 474, 487, 505, 515, 515, 531, 572, 579, 595, 620, 641, 651, 669, 692, 759, 838]}, "(0, 0, ζ)": {"ζ = 0": [0, 0, 0, 110, 114, 116, 132, 137, 159, 163, 170, 186, 189, 198, 209, 223, 226, 231, 261, 273, 293, 299, 308, 325, 362, 380, 391, 406, 435, 442, 448, 464, 474, 498, 508, 515, 522, 532, 561, 579, 595, 629, 641, 669, 698, 715, 723, 807], "ζ = 1/4*": [31, 34, 59, 91, 92, 129, 142, 150, 157, 159, 168, 171, 189, 192, 207, 210, 234, 244, 260, 272, 295, 299, 308, 327, 359, 373, 392, 416, 438, 440, 447, 464, 466, 499, 510, 519, 526, 531, 560, 567, 602, 629, 640, 670, 698, 714, 723, 807], "ζ = 1/2": [59, 63, 64, 67, 114, 116, 136, 147, 154, 164, 169, 173, 184, 190, 198, 206, 237, 257, 259, 268, 297, 300, 307, 330, 355, 369, 392, 425, 438, 442, 446, 458, 465, 500, 513, 514, 531, 545, 549, 560, 607, 629, 639, 670, 698, 714, 723, 807]}}, "density_of_states": {"bin_width_cm-1": 50, "percent_of_modes": [0, 3, 10, 13, 7, 10, 10, 6, 7, 7, 6, 5, 4, 3, 4, 4, 2]}, "mean_frequency_cm-1": 373, "mean_frequency_by_element_cm-1": {"Zr": 225, "O": 415, "N": 531}, "debye_temperature_of_the_mean_frequency_K": 715, "widest_gap_cm-1": 0, "zero_point_energy_meV_per_atom": 69.3, "vibrational_free_energy_meV_per_atom": {"50 K": 69, "100 K": 68, "200 K": 60, "298 K": 45, "600 K": -36, "1000 K": -200}, "vibrational_entropy_J_per_K_mol_atoms": {"50 K": 0.8, "100 K": 3.9, "200 K": 11.3, "298 K": 18.1, "600 K": 32.9, "1000 K": 45.0}, "isochoric_heat_capacity_J_per_K_mol_atoms": {"50 K": 2.2, "100 K": 7.1, "200 K": 14.7, "298 K": 18.8, "600 K": 23.0, "1000 K": 24.2}, "isochoric_specific_heat_at_298_K_J_per_g_K": 0.429, "mean_on_site_force_constant_N_per_m": {"Zr": 339, "O": 192, "N": 259}, "rms_displacement_along_one_axis_at_298_K_Å": null, "rms_displacement_along_one_axis_at_0_K_Å": null, "rms_displacement_by_axis_at_298_K_Å": null}, "structure": {"cell": {"a": 10.695, "b": 4.01, "c": 10.71, "beta": 90.59}, "sites": [["Zr", "2a", 0, 0, 0], ["Zr", "2a", 0.0063, 0, 0.3839], ["Zr", "2a", 0.045, 0, 0.6924], ["Zr", "2a", 0.6716, 0, 0.193], ["Zr", "2a", 0.7194, 0, 0.5], ["Zr", "2a", 0.7266, 0, 0.8834], ["O", "2a", 0.1098, 0, 0.1952], ["O", "2a", 0.171, 0, 0.8634], ["O", "2a", 0.6166, 0, 0.7005], ["O", "2a", 0.8183, 0, 0.3289], ["O", "2a", 0.8206, 0, 0.0631], ["O", "2a", 0.9075, 0, 0.5561], ["N", "2a", 0.1601, 0, 0.5226], ["N", "2a", 0.565, 0, 0.3633], ["N", "2a", 0.5686, 0, 0.0188], ["N", "2a", 0.9092, 0, 0.8292]], "relaxed_in": "r²SCAN", "starting_structure": "a calculated one from the Materials Project"}, "ground_state": {"method": "r²SCAN", "program": "dft", "energy_above_hull_meV_per_atom": 37, "magnetic_order": "none"}, "notes_on_the_results": {"notes": ["No mode is imaginary at the wavevectors that were calculated. Between them the interpolation dips to 25i cm⁻¹ in a few modes, which is probably its own error.", "The zone's boundary is listed only where a wave doubles the cell. The softest mode there has 84% of its kinetic energy on Zr, and moves the atoms mostly along b.", "The spectrum has no gap wider than 6 cm⁻¹.", "The displacements are unsettled and may be far off, and the sums at 50 to 200 K are less sure than the rest, since they rest on the longest waves, which the interpolation makes too soft.", "The remaining notes are on the crystal's structure and ground state.", "Another structure of this formula, one from the Materials Project in space group Cm too but with its atoms arranged differently, lies 34 meV per atom below the crystal."]}, "run_times": {"this_property": ["r²SCAN single point, 65 runs (16 atoms, 64 k-points): 13 to 29 s each on 4 vCPUs (AMD EPYC), summing to 25 min.", "r²SCAN single point, 192 runs (32 atoms, 32 k-points): 11 to 20 s each on 16 vCPUs, summing to 47 min.", "r²SCAN DFPT permittivity and Born charges with their ground state (16 atoms, 48 k-points, further k-points of its own for the field's response): 22 s on 16 vCPUs (AMD EPYC).", "phonopy, phonon spectrum and thermal properties from given force constants (16 atoms): 7 s on 4 vCPUs (AMD EPYC).", "phonopy, phonon density of states from given force constants (16 atoms): 4 s on 4 vCPUs (AMD EPYC).", "phonopy, phonon dispersion from given force constants (16 atoms): 1 s on 4 vCPUs (AMD EPYC).", "Together these used 14 vCPU-hours."]}}